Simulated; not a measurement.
{"formula": "C15H6BrF4N", "space_group": "P-1", "property": "relaxed structure and formation energy", "method": {"name": "r²SCAN+rVV10", "program": "dft", "known_error": "On molecular and organic crystals with hydrogen in our tests, none with a Hubbard U, it put 14 formation energies 0.1 eV per atom below their measured enthalpies, and made volumes 5% too small, on average. Its competing phases and elements may have used any of our builds. Put on one zero, their energies agreed within 0.13 meV per atom in nine of ten, but about one magnetic run in fifty ended in another state."}, "notes": ["The hull is built from a list of measured and predicted phases of these elements, in the same method. Most of those were relaxed by a learned potential and then loosely by DFT, which in a few left the potential's cell as it was.", "The formation energy leaves out zero-point energy, which matters with so much hydrogen.", "The cohesive energy is relative to free atoms, and not to free molecules.", "An organic compound can lie far above the hull and still keep, since its bonds change only over high barriers.", "The groups are judged by their atoms' distances, and leave out bonds to metals.", "A label such as C1 counts that element's sites, in the structure's order.", "The formation energy is relative to graphite, H₂ molecules, N₂ molecules, solid Br₂ and F₂ molecules.", "Our list of phases has no other structure of this formula, so none was compared.", "In a crystal of molecules, the gap in r²SCAN+rVV10 was typically 35 to 45% narrower than by G₀W₀ in our tests."], "structure": {"cell": {"a": 7.783, "b": 8.098, "c": 10.064, "alpha": 89.84, "beta": 95.41, "gamma": 107.82}, "sites": [["C", "2i", -0.0013, 0.4351, 0.1871], ["C", "2i", -0.0009, 0.2248, 0.0154], ["C", "2i", 0.0377, 0.3754, 0.6306], ["C", "2i", 0.0412, 0.1875, 0.4396], ["C", "2i", 0.0934, 0.7023, 0.9033], ["C", "2i", 0.1074, 0.4966, 0.7293], ["C", "2i", 0.1248, 0.1065, 0.3569], ["C", "2i", 0.1363, 0.3009, 0.5456], ["C", "2i", 0.1888, 0.4996, 0.1919], ["C", "2i", 0.1886, 0.288, 0.0238], ["C", "2i", 0.2827, 0.4268, 0.1124], ["C", "2i", 0.2893, 0.2133, 0.9452], ["C", "2i", 0.3107, 0.1353, 0.3747], ["C", "2i", 0.3234, 0.3264, 0.5612], ["C", "2i", 0.4084, 0.2472, 0.4786], ["H", "2i", 0.0741, 0.8802, 0.0542], ["H", "2i", 0.1084, 0.6753, 0.3908], ["H", "2i", 0.2401, 0.7535, 0.9089], ["H", "2i", 0.2528, 0.5537, 0.7491], ["H", "2i", 0.2646, 0.608, 0.2579], ["H", "2i", 0.4291, 0.4769, 0.1175], ["N", "2i", 0.3766, 0.155, 0.884], ["Br", "2i", 0.4266, 0.0261, 0.2649], ["F", "2i", 0.0229, -0.0025, 0.2607], ["F", "2i", 0.1384, 0.847, 0.5833], ["F", "2i", 0.412, 0.7182, 0.5004], ["F", "2i", 0.4287, 0.4309, 0.6593]], "relaxed_in": "r²SCAN+rVV10", "before_relaxation": {"source": "a measured one from the Crystallography Open Database", "space_group": "P-1", "cell": {"a": 7.862, "b": 8.358, "c": 10.116, "alpha": 91, "beta": 95.03, "gamma": 107.03}, "sites": [["C", "2i", 0.0009, 0.4341, 0.1872], ["C", "2i", 0.0036, 0.2268, 0.0171], ["C", "2i", 0.0383, 0.3765, 0.6331], ["C", "2i", 0.0446, 0.1901, 0.4425], ["C", "2i", 0.088, 0.7006, 0.9015], ["C", "2i", 0.1058, 0.4981, 0.7284], ["C", "2i", 0.1277, 0.1102, 0.3599], ["C", "2i", 0.1376, 0.3023, 0.5466], ["C", "2i", 0.1871, 0.4954, 0.1919], ["C", "2i", 0.1896, 0.2889, 0.0249], ["C", "2i", 0.2802, 0.4236, 0.1119], ["C", "2i", 0.292, 0.2148, 0.9452], ["C", "2i", 0.311, 0.1379, 0.3777], ["C", "2i", 0.3211, 0.3279, 0.562], ["C", "2i", 0.4064, 0.2483, 0.4799], ["H", "2i", 0.0507, 0.8645, 0.0377], ["H", "2i", 0.0904, 0.6723, 0.3892], ["H", "2i", 0.2219, 0.7413, 0.9122], ["H", "2i", 0.2418, 0.5441, 0.7453], ["H", "2i", 0.2529, 0.5791, 0.2454], ["H", "2i", 0.4068, 0.465, 0.1138], ["N", "2i", 0.3747, 0.1563, 0.8828], ["Br", "2i", 0.4265, 0.0287, 0.268], ["F", "2i", 0.0281, 0.0015, 0.2647], ["F", "2i", 0.1328, 0.8437, 0.5791], ["F", "2i", 0.4164, 0.7185, 0.4995], ["F", "2i", 0.4256, 0.4326, 0.6585]]}}, "values": {"formation_energy_eV_per_atom": -0.209, "energy_above_hull_meV_per_atom": 368, "cohesive_energy_eV_per_atom": 5.37, "band_gap_eV": 2.26, "gap_is_direct": true, "least_direct_gap_eV": 2.26, "density_g_per_cm3": 1.97, "volume_Å3_per_atom": 11.13, "magnetic_order": "none", "covalent_groups_of_non_metals_per_formula_unit": {"C15H6BrF4N": 1}, "dimensions_of_bonding": 0, "is_polar": false, "nearest_neighbours_Å": {"C–H": 1.08, "C–N": 1.16, "C–F": 1.33, "C–C": 1.35, "C–Br": 1.87}, "neighbours": {"C1, C8 and C10": "3 C at 1.40 to 1.45 Å", "C2, C3, C5, C6, C9 and C11": "1 H at 1.08 to 1.09 Å and 2 C at 1.35 to 1.45 Å (C–C–C 119 to 127°)", "C4, C7, C14 and C15": "1 F at 1.33 to 1.34 Å and 2 C at 1.38 to 1.40 Å", "C12": "1 N at 1.16 Å and 1 C at 1.42 Å (N–C–C 178°)", "C13": "2 C at 1.39 Å (117° apart) and 1 Br at 1.87 Å", "H1, H2, H3, H4, H5 and H6": "1 C at 1.08 to 1.09 Å", "N": "1 C at 1.16 Å", "Br": "1 C at 1.87 Å", "F1, F2, F3 and F4": "1 C at 1.33 to 1.34 Å"}, "lowest_mixture_of_other_formulas": [{"formula": "C", "share_of_atoms": 0.543}, {"formula": "NH4(HF)3F", "space_group": "R3c", "share_of_atoms": 0.296, "formation_energy_eV_per_atom": -1.365, "structure_is_from": "the Materials Project"}, {"formula": "NH4Br3", "space_group": "Pnma", "share_of_atoms": 0.099, "formation_energy_eV_per_atom": -0.467, "structure_is_by_analogy": true}, {"formula": "CF4", "space_group": "C2/c", "share_of_atoms": 0.062, "formation_energy_eV_per_atom": -2.036, "structure_is_from": "the Materials Project"}], "energy_above_that_mixture_meV_per_atom": 368}, "measured": ["Measured at 153 K: a = 7.862 Å, b = 8.358 Å, c = 10.116 Å, α = 91.00°, β = 95.03° and γ = 107.03° (Mariaca et al., CrystEngComm, 2006; COD 7203237). The relaxed volume is 5.0% smaller. In the measured cell, the relaxed fractional coordinates put every atom but H within 0.06 Å of its measured place, and every H within 0.26 Å. A measured place of H is often rough, above all where it was found with X-rays, which hardly see H and put it too near the atom that it is bonded to."], "notes_on_the_results": {"notes": ["DFT reaches this structure both by itself and after a learned potential has taken the relaxation's first steps. No distortion of lower symmetry was looked for, except any that an order of spins or orbitals brings, so the crystal may be unstable against one.", "The strongest bonds, judged by their lengths, form separate C₁₅H₆NBrF₄ groups, and the shortest contact between those is H–F at 2.40 Å. Between atoms other than H it is F–F at 2.83 Å.", "No moments survive from a start with parallel spins.", "The band gap is direct, at the zone-boundary point k = (0.5, 0, 0). The conduction bands are as low at Γ, to within 0.01 eV. Here k is in the reciprocal axes of the conventional cell."]}, "run_times": {"relaxation_and_ground_state": ["The learned potential PET-MAD, first guess at the structure, which DFT may not use (54 atoms): 38 s on 4 vCPUs (Intel Xeon).", "r²SCAN+rVV10 single point, 2 runs (54 atoms, 18 k-points, spin-polarised): 17 to 18 s each on 16 vCPUs (Intel Xeon).", "r²SCAN+rVV10 relaxation, 4 runs (54 atoms): from 20 s (18 k-points, 2 steps) to 60 s (18 k-points, 15 steps) on 16 vCPUs (Intel Xeon), summing to 2.7 min.", "r²SCAN+rVV10 single point with band energies, 2 runs (54 atoms, 18 k-points): 20 s (bands at 31 k-points) and 53 s (bands at 88 k-points) on 16 vCPUs (Intel Xeon).", "Together these used 75 vCPU-minutes."]}}